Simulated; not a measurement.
{"formula": "HfZnGa6", "space_group": "P4/mmm", "property": "Bader charges", "method": {"name": "r²SCAN, with Bader's analysis of the density", "program": "our DFT code", "known_error": "In our tests on over 100 crystals, our DFT code's and VASP's mean charges of an element differed by 0.01 e in the median, and by about 0.3 e at most, in perchlorates, where our DFT code's match a calculation with all the electrons."}, "notes": ["A Bader charge is not an oxidation state: in a salt it's usually smaller, and in an alloy it also counts how the atoms share the space.", "Our own script averages the atoms' charges, and gives any maximum of the density on a bond between two like atoms of a non-metal or metalloid to those atoms.", "Electrons between the atoms, as in an electride, count as an atom's unless the density has a maximum there.", "The values leave out spin–orbit coupling."], "structure": {"cell": {"a": 5.868, "c": 3.89}, "sites": [["Hf", "1a", 0, 0, 0], ["Zn", "1c", 0.5, 0.5, 0], ["Ga", "2f", 0, 0.5, 0], ["Ga", "4k", 0.2594, 0.2594, 0.5]], "relaxed_in": "r²SCAN", "starting_structure": "a calculated one from the Alexandria database"}, "values": {"mean_charges_e": {"Hf": 1.31, "Zn": 0.16, "Ga": -0.25}, "mean_basin_volumes_Å3": {"Hf": 15.4, "Zn": 14.3, "Ga": 17.4}}, "ground_state": {"method": "r²SCAN", "program": "our DFT code", "energy_above_hull_meV_per_atom": 116, "magnetic_order": "none"}, "run_times": {"this_property": ["Our DFT code, r²SCAN single point with Bader charges (8 atoms, 648 k-points): 27 s on 4 vCPUs (AMD EPYC)."]}}